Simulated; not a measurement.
{"formula": "Rb3KRu2O8", "space_group": "P-3m1", "property": "magnetic ordering temperature, exchange couplings and magnons", "method": {"name": "r²SCAN fit to collinear orders' energies, with a classical Monte Carlo", "program": "The DFT code and UppASD 6.0.2", "known_error": "On insulators in our tests, it came within a quarter of the measured ordering temperature for 8 of 17, and was mostly too high."}, "notes": ["These values belong to the calculated collinear order, which may well not be the real one, and another order would have others.", "The couplings are from the energies of collinear orders, with the relaxed crystal held. 13 runs were made, in cells of up to 28 atoms. The k-meshes have 18 to 36 points.", "The model leaves out anisotropy, which can hold a collinear order against a small gain.", "The Curie–Weiss temperature is much rougher than an ordering temperature, and can have the wrong sign where couplings compete.", "A coupling's neighbours are the number of such pairs that an atom of its first site has, on average.", "With the same couplings, quantum spins S would have mean-field and Curie–Weiss temperatures (S + 1)/S times as large as these classical ones.", "The remaining notes are on the crystal's structure and ground state.", "r²SCAN can choose the wrong magnetic order, or give one to a crystal that really has none."], "caution": "Some of these results are doubtful; see the notes after them.", "structure": {"cell": {"a": 6.249, "c": 8.082}, "sites": [["Rb", "1a", 0, 0, 0], ["Rb", "2d", "1/3", "2/3", 0.3466], ["K", "1b", 0, 0, 0.5], ["Ru", "2d", "1/3", "2/3", 0.7971], ["O", "2d", "1/3", "2/3", 0.0129], ["O", "6i", 0.1823, 0.8177, 0.7102]], "relaxed_in": "r²SCAN", "starting_structure": "a calculated one from the Alexandria database"}, "values": {"neel_temperature_K": null, "mean_field_temperature_K": null, "curie_weiss_temperature_K": -20, "model_keeps_the_order": false, "magnon_bandwidth_meV": null, "mean_spins_with_what_they_induce_μB": {"Ru": 2.0}, "chief_couplings": [{"pair": "Ru–Ru", "distance_Å": 4.88, "neighbours": 3, "spins": "33% opposed", "J_meV": -0.07}, {"pair": "Ru–Ru", "distance_Å": 6.01, "neighbours": 3, "spins": "67% opposed", "J_meV": -0.36}, {"pair": "Ru–Ru", "distance_Å": 6.25, "neighbours": 6, "spins": "67% opposed", "J_meV": -0.6}, {"pair": "Ru–Ru", "distance_Å": 7.93, "neighbours": 3, "spins": "opposed", "J_meV": -0.02}, {"pair": "Ru–Ru", "distance_Å": 8.08, "neighbours": 2, "spins": "opposed", "J_meV": -0.04}, {"pair": "Ru–Ru", "distance_Å": 8.67, "neighbours": 3, "spins": "parallel", "J_meV": -0.02}]}, "ground_state": {"method": "r²SCAN", "program": "dft", "energy_above_hull_meV_per_atom": 8, "magnetic_order": "antiferromagnetic"}, "notes_on_the_results": {"notes": ["They are fitted to E = −Σ J e·e over pairs of unit vectors, so a positive J favours parallel spins. There are 6 couplings, out to 8.7 Å, which take in those of longer bonds. The fit misses the energies by 0.00 meV per spin, where those energies span 3.3 meV per spin.", "All of one atom's couplings add up to: Ru +1.58 meV. In such a sum each counts as positive where it favours this order. In the model, parallel spins lie 3.3 meV per spin above this order, with the structure held.", "Cooled in UppASD, the model ends in a spiral or canted state, 0.17 meV per spin below this order. That gain is 18.0% of the cooled state's energy. In that state the Ru–Ru pairs at 6.25 Å that are parallel in this order have a mean cosine of −0.60, and the Ru–Ru pairs at 6.25 Å that are opposed in this order have a mean cosine of −0.44.", "In a classical Monte Carlo (UppASD) the cooled state orders at 2.8 K, against 7.3 K in mean field. Since that state isn't the collinear order that was calculated, neither of its temperatures is given as a value. In one direction the order has next to no stiffness, so the Monte Carlo's figure depends much on the shape of the sample that was simulated, and isn't given as a value.", "The remaining notes are on the crystal's structure and ground state.", "Without a U, the gap in r²SCAN of a compound with moments on an open d shell can be several times too narrow.", "The ground state leaves out spin–orbit coupling, which is strong on Ru, and can change or remove the moments, and with them the order and any gap."]}, "run_times": {"this_property": ["r²SCAN single point, 11 runs (28 atoms, spin-polarised): from 10 s to 23 s (both of those: 36 k-points) on 16 vCPUs (Intel Xeon), summing to 2.6 min.", "r²SCAN single point, 2 runs (14 atoms, 36 k-points, spin-polarised): 9 to 12 s each on 4 vCPUs (Intel Xeon).", "UppASD, classical Heisenberg Monte Carlo temperature scan with the model's ground state (4 spins and 40 couplings per cell, supercells of some thousands of spins): 27 s on 16 vCPUs (Intel Xeon).", "Together these used 51 vCPU-minutes."]}}